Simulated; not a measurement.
{"material": "amorphous Al₀.₉Sc₀.₁O₁.₅ on 4H-SiC", "family": "amorphous insulators on GaN and silicon carbide", "design": {"channel": "4H-SiC", "host": "Al", "guest": "Sc", "share": 0.1, "nitrogen": 0}, "what": "one periodic stack of amorphous Al₀.₉Sc₀.₁O₁.₅ and 4H-SiC(0001), with two interfaces", "formula": "Al41Sc5C120H24O81Si120", "method": "Quenched from the melt with the learned potential PET-MAD, and partly relaxed in r²SCAN with the channel's inner planes held. The barriers use this stack's line-up, HSE06 edges for the channel, and dielectric-dependent PBE0 edges for the vibrating glass. The channel is two mirrored halves, whose backs are capped with hydrogen and face each other across a gap.", "check_against_measurements": {"summary": "Barriers for holes were compared with 18 photoemission values from three groups, mostly of simple oxides on GaN. A change of insulator within one group's values was 0.63 eV off, against 1.03 eV for predicting no change, but among the metal oxides alone it was hardly better than predicting no change. Barriers for electrons failed the same check (1.6 eV off, no better than no change), and oxynitrides, the interface's own dipole and the other properties are unchecked.", "properties": {"barrier for holes": {"bar": "missed, with an error in a change of 0.63 eV, where 0.5 was allowed and predicting no change gives 1.03", "least_change_taken_as_resolved": "0.65 eV"}}, "failed": {"barrier for electrons": "an error in a change of 1.63 eV, against a bar of 0.50 and 1.60 for predicting no change"}}, "known_limit": "Against 12 measured cases on GaN and SiC, ten of this method's conduction edges were within about 0.8 eV, as often high as low. MgO's was about 3 eV too low, and that of an oxide of Al and Ti 1.5 eV too high. So a change in the barrier for electrons between insulators was no better than predicting none.", "caveats": ["By our own rule, a cell is partly crystallised if its cations' strongest Bragg peak is over half a perfect crystal's. Glassy ones have 0.15 to 0.4 of it, and some lie between.", "The hybrid's gaps of these glasses can miss those of real films by about 2 eV either way. Silica's is 9.9 eV against a measured 8.9 (Afanas'ev and Stesmans, 2000), and MgO's barriers on GaN are 2.3 eV for holes and 0.1 for electrons, against a measured 1.2 and 2.8 (Supardan and colleagues, 2019)."], "against_photoemission": "This very pair wasn't compared. In the check's Al₂O₃ on 4H-SiC, the insulator's conduction edge over the channel's valence edge is 0.82 eV below one group's measured value, and the barrier for holes is 0.71 eV above one group's measured value. This design may miss by another amount.", "quench_ps": 14.1, "partly_crystallised": false, "strongest_bragg_peak_of_the_cations": 0.171, "barriers_ev": {"electrons": 0.97, "holes": 2.894}, "r2scan_gap_at_one_k_point_ev": 3.139, "largest_force_left_ev_angstrom": 0.057, "structure_from_learned_potential": {"lattice_angstrom": [[9.228, 5.328, 0.0], [-9.228, 5.328, 0.0], [0.0, 0.0, 44.832]], "sites_fractional": [["Si", 0.9992, 0.5015, 0.6103], ["Si", 0.168, 0.8342, 0.6105], ["Si", 0.0033, 0.001, 0.6117], ["Si", 0.1724, 0.336, 0.6111], ["Si", 0.3357, 0.6704, 0.6132], ["Si", 0.3327, 0.1684, 0.6105], ["Si", 0.5048, 0.5042, 0.6104], ["Si", 0.6728, 0.8368, 0.6128], ["Si", 0.5038, 0.0078, 0.6119], ["Si", 0.6675, 0.3341, 0.6124], ["Si", 0.8408, 0.6701, 0.611], ["Si", 0.834, 0.1685, 0.6118], ["C", 0.1683, 0.6676, 0.5975], ["C", 0.3355, 0.002, 0.5974], ["C", 0.1676, 0.1683, 0.5971], ["C", 0.3364, 0.5044, 0.5977], ["C", 0.5041, 0.8382, 0.5994], ["C", 0.5011, 0.3338, 0.5974], ["C", 0.6731, 0.6715, 0.5976], ["C", 0.8367, 0.003, 0.598], ["C", 0.669, 0.1697, 0.5974], ["C", 0.8325, 0.5005, 0.5972], ["C", 0.0034, 0.8358, 0.5966], ["C", 0.003, 0.335, 0.5981], ["Si", 0.1671, 0.6667, 0.5552], ["Si", 0.3339, 0.0003, 0.555], ["Si", 0.1665, 0.1668, 0.555], ["Si", 0.3335, 0.5008, 0.5554], ["Si", 0.5009, 0.8343, 0.556], ["Si", 0.5002, 0.3331, 0.5552], ["Si", 0.6681, 0.6679, 0.5553], ["Si", 0.8336, 0.0002, 0.5556], ["Si", 0.6668, 0.167, 0.5552], ["Si", 0.8326, 0.5, 0.5551], ["Si", 0.0003, 0.8336, 0.5549], ["Si", 0.0005, 0.3334, 0.5554], ["C", 0.1667, 0.5, 0.5412], ["C", 0.3333, 0.8333, 0.5412], ["C", 0.1667, 1.0, 0.5412], ["C", 0.3333, 0.3333, 0.5412], ["C", 0.5, 0.6667, 0.5412], ["C", 0.5, 0.1667, 0.5412], ["C", 0.6667, 0.5, 0.5412], ["C", 0.8333, 0.8333, 0.5412], ["C", 0.6667, 1.0, 0.5412], ["C", 0.8333, 0.3333, 0.5412], ["C", 0.0, 0.6667, 0.5412], ["C", 0.0, 0.1667, 0.5412], ["Si", 0.1667, 0.5, 0.4989], ["Si", 0.3333, 0.8333, 0.4989], ["Si", 0.1667, 1.0, 0.4989], ["Si", 0.3333, 0.3333, 0.4989], ["Si", 0.5, 0.6667, 0.4989], ["Si", 0.5, 0.1667, 0.4989], ["Si", 0.6667, 0.5, 0.4989], ["Si", 0.8333, 0.8333, 0.4989], ["Si", 0.6667, 1.0, 0.4989], ["Si", 0.8333, 0.3333, 0.4989], ["Si", 0.0, 0.6667, 0.4989], ["Si", 0.0, 0.1667, 0.4989], ["C", 0.1667, 0.6667, 0.4849], ["C", 0.3333, 0.0, 0.4849], ["C", 0.1667, 0.1667, 0.4849], ["C", 0.3333, 0.5, 0.4849], ["C", 0.5, 0.8333, 0.4849], ["C", 0.5, 0.3333, 0.4849], ["C", 0.6667, 0.6667, 0.4849], ["C", 0.8333, 0.0, 0.4849], ["C", 0.6667, 0.1667, 0.4849], ["C", 0.8333, 0.5, 0.4849], ["C", 0.0, 0.8333, 0.4849], ["C", 0.0, 0.3333, 0.4849], ["Si", 0.1667, 0.6667, 0.4428], ["Si", 0.3333, 0.0, 0.4428], ["Si", 0.1667, 0.1667, 0.4428], ["Si", 0.3333, 0.5, 0.4428], ["Si", 0.5, 0.8333, 0.4428], ["Si", 0.5, 0.3333, 0.4428], ["Si", 0.6667, 0.6667, 0.4428], ["Si", 0.8333, 0.0, 0.4428], ["Si", 0.6667, 0.1667, 0.4428], ["Si", 0.8333, 0.5, 0.4428], ["Si", 0.0, 0.8333, 0.4428], ["Si", 0.0, 0.3333, 0.4428], ["C", 1.0, 0.5, 0.4289], ["C", 0.1667, 0.8333, 0.4289], ["C", 0.0, 0.0, 0.4289], ["C", 0.1667, 0.3333, 0.4289], ["C", 0.3333, 0.6667, 0.4289], ["C", 0.3333, 0.1667, 0.4289], ["C", 0.5, 0.5, 0.4289], ["C", 0.6667, 0.8333, 0.4289], ["C", 0.5, 1.0, 0.4289], ["C", 0.6667, 0.3333, 0.4289], ["C", 0.8333, 0.6667, 0.4289], ["C", 0.8333, 0.1667, 0.4289], ["Si", 1.0, 0.5, 0.3866], ["Si", 0.1667, 0.8333, 0.3866], ["Si", 0.0, 0.0, 0.3866], ["Si", 0.1667, 0.3333, 0.3866], ["Si", 0.3333, 0.6667, 0.3866], ["Si", 0.3333, 0.1667, 0.3866], ["Si", 0.5, 0.5, 0.3866], ["Si", 0.6667, 0.8333, 0.3866], ["Si", 0.5, 1.0, 0.3866], ["Si", 0.6667, 0.3333, 0.3866], ["Si", 0.8333, 0.6667, 0.3866], ["Si", 0.8333, 0.1667, 0.3866], ["C", 0.1667, 0.6667, 0.3725], ["C", 0.3333, 0.0, 0.3725], ["C", 0.1667, 0.1667, 0.3725], ["C", 0.3333, 0.5, 0.3725], ["C", 0.5, 0.8333, 0.3725], ["C", 0.5, 0.3333, 0.3725], ["C", 0.6667, 0.6667, 0.3725], ["C", 0.8333, 0.0, 0.3725], ["C", 0.6667, 0.1667, 0.3725], ["C", 0.8333, 0.5, 0.3725], ["C", 0.0, 0.8333, 0.3725], ["C", 0.0, 0.3333, 0.3725], ["H", 0.1667, 0.6667, 0.3487], ["H", 0.3333, 0.0, 0.3487], ["H", 0.1667, 0.1667, 0.3487], ["H", 0.3333, 0.5, 0.3487], ["H", 0.5, 0.8333, 0.3487], ["H", 0.5, 0.3333, 0.3487], ["H", 0.6667, 0.6667, 0.3487], ["H", 0.8333, 0.0, 0.3487], ["H", 0.6667, 0.1667, 0.3487], ["H", 0.8333, 0.5, 0.3487], ["H", 0.0, 0.8333, 0.3487], ["H", 0.0, 0.3333, 0.3487], ["Si", 0.0, 0.5027, 0.0004], ["Si", 0.1658, 0.8335, 0.9993], ["Si", 0.9994, 0.9978, 0.0008], ["Si", 0.1641, 0.3295, 0.999], ["Si", 0.3342, 0.67, 0.9985], ["Si", 0.3363, 0.1717, 0.0001], ["Si", 0.495, 0.5013, 0.9992], ["Si", 0.6676, 0.8341, 0.9989], ["Si", 0.4979, 0.0037, 0.9991], ["Si", 0.6643, 0.3364, 0.0017], ["Si", 0.8337, 0.6663, 0.0009], ["Si", 0.8326, 0.1721, 0.9981], ["C", 0.1677, 0.6685, 0.0136], ["C", 0.3315, 0.0015, 0.0135], ["C", 0.1667, 0.1663, 0.014], ["C", 0.3287, 0.4999, 0.0132], ["C", 0.5018, 0.8368, 0.0128], ["C", 0.4995, 0.3379, 0.0147], ["C", 0.6651, 0.6668, 0.0132], ["C", 0.8323, 0.0029, 0.0127], ["C", 0.6656, 0.1681, 0.0136], ["C", 0.833, 0.5008, 0.0149], ["C", 0.9999, 0.8325, 0.0145], ["C", 0.0002, 0.3343, 0.013], ["Si", 0.1671, 0.667, 0.0559], ["Si", 0.3328, 0.0002, 0.0559], ["Si", 0.1667, 0.1667, 0.0562], ["Si", 0.3321, 0.4998, 0.0557], ["Si", 0.5005, 0.8341, 0.0555], ["Si", 0.4998, 0.3344, 0.0565], ["Si", 0.6661, 0.6665, 0.0559], ["Si", 0.8325, 0.0007, 0.0556], ["Si", 0.6665, 0.1664, 0.0559], ["Si", 0.8333, 0.5002, 0.0566], ["Si", 0.0003, 0.8332, 0.0564], ["Si", 0.0003, 0.3334, 0.0557], ["C", 0.1667, 0.5, 0.0701], ["C", 0.3333, 0.8333, 0.0701], ["C", 0.1667, 1.0, 0.0701], ["C", 0.3333, 0.3333, 0.0701], ["C", 0.5, 0.6667, 0.0701], ["C", 0.5, 0.1667, 0.0701], ["C", 0.6667, 0.5, 0.0701], ["C", 0.8333, 0.8333, 0.0701], ["C", 0.6667, 1.0, 0.0701], ["C", 0.8333, 0.3333, 0.0701], ["C", 0.0, 0.6667, 0.0701], ["C", 0.0, 0.1667, 0.0701], ["Si", 0.1667, 0.5, 0.1123], ["Si", 0.3333, 0.8333, 0.1123], ["Si", 0.1667, 1.0, 0.1123], ["Si", 0.3333, 0.3333, 0.1123], ["Si", 0.5, 0.6667, 0.1123], ["Si", 0.5, 0.1667, 0.1123], ["Si", 0.6667, 0.5, 0.1123], ["Si", 0.8333, 0.8333, 0.1123], ["Si", 0.6667, 1.0, 0.1123], ["Si", 0.8333, 0.3333, 0.1123], ["Si", 0.0, 0.6667, 0.1123], ["Si", 0.0, 0.1667, 0.1123], ["C", 0.1667, 0.6667, 0.1264], ["C", 0.3333, 0.0, 0.1264], ["C", 0.1667, 0.1667, 0.1264], ["C", 0.3333, 0.5, 0.1264], ["C", 0.5, 0.8333, 0.1264], ["C", 0.5, 0.3333, 0.1264], ["C", 0.6667, 0.6667, 0.1264], ["C", 0.8333, 0.0, 0.1264], ["C", 0.6667, 0.1667, 0.1264], ["C", 0.8333, 0.5, 0.1264], ["C", 0.0, 0.8333, 0.1264], ["C", 0.0, 0.3333, 0.1264], ["Si", 0.1667, 0.6667, 0.1685], ["Si", 0.3333, 0.0, 0.1685], ["Si", 0.1667, 0.1667, 0.1685], ["Si", 0.3333, 0.5, 0.1685], ["Si", 0.5, 0.8333, 0.1685], ["Si", 0.5, 0.3333, 0.1685], ["Si", 0.6667, 0.6667, 0.1685], ["Si", 0.8333, 0.0, 0.1685], ["Si", 0.6667, 0.1667, 0.1685], ["Si", 0.8333, 0.5, 0.1685], ["Si", 0.0, 0.8333, 0.1685], ["Si", 0.0, 0.3333, 0.1685], ["C", 1.0, 0.5, 0.1824], ["C", 0.1667, 0.8333, 0.1824], ["C", 0.0, 0.0, 0.1824], ["C", 0.1667, 0.3333, 0.1824], ["C", 0.3333, 0.6667, 0.1824], ["C", 0.3333, 0.1667, 0.1824], ["C", 0.5, 0.5, 0.1824], ["C", 0.6667, 0.8333, 0.1824], ["C", 0.5, 1.0, 0.1824], ["C", 0.6667, 0.3333, 0.1824], ["C", 0.8333, 0.6667, 0.1824], ["C", 0.8333, 0.1667, 0.1824], ["Si", 1.0, 0.5, 0.2246], ["Si", 0.1667, 0.8333, 0.2246], ["Si", 0.0, 0.0, 0.2246], ["Si", 0.1667, 0.3333, 0.2246], ["Si", 0.3333, 0.6667, 0.2246], ["Si", 0.3333, 0.1667, 0.2246], ["Si", 0.5, 0.5, 0.2246], ["Si", 0.6667, 0.8333, 0.2246], ["Si", 0.5, 1.0, 0.2246], ["Si", 0.6667, 0.3333, 0.2246], ["Si", 0.8333, 0.6667, 0.2246], ["Si", 0.8333, 0.1667, 0.2246], ["C", 0.1667, 0.6667, 0.2387], ["C", 0.3333, 0.0, 0.2387], ["C", 0.1667, 0.1667, 0.2387], ["C", 0.3333, 0.5, 0.2387], ["C", 0.5, 0.8333, 0.2387], ["C", 0.5, 0.3333, 0.2387], ["C", 0.6667, 0.6667, 0.2387], ["C", 0.8333, 0.0, 0.2387], ["C", 0.6667, 0.1667, 0.2387], ["C", 0.8333, 0.5, 0.2387], ["C", 0.0, 0.8333, 0.2387], ["C", 0.0, 0.3333, 0.2387], ["H", 0.1667, 0.6667, 0.2626], ["H", 0.3333, 0.0, 0.2626], ["H", 0.1667, 0.1667, 0.2626], ["H", 0.3333, 0.5, 0.2626], ["H", 0.5, 0.8333, 0.2626], ["H", 0.5, 0.3333, 0.2626], ["H", 0.6667, 0.6667, 0.2626], ["H", 0.8333, 0.0, 0.2626], ["H", 0.6667, 0.1667, 0.2626], ["H", 0.8333, 0.5, 0.2626], ["H", 0.0, 0.8333, 0.2626], ["H", 0.0, 0.3333, 0.2626], ["O", 0.647, 0.5679, 0.7439], ["O", 0.9052, 0.7382, 0.7563], ["O", 0.4674, 0.6947, 0.7037], ["O", 0.3382, 0.6781, 0.6491], ["Al", 0.032, 0.9142, 0.768], ["O", 0.8812, 0.506, 0.9178], ["O", 0.1556, 0.5407, 0.8021], ["O", 0.7285, 0.7177, 0.8016], ["Al", 0.3717, 0.0474, 0.7694], ["O", 0.3151, 0.1521, 0.6478], ["O", 0.3429, 0.5155, 0.9144], ["O", 0.1959, 0.1845, 0.9154], ["O", 0.9929, 0.9883, 0.9647], ["O", 0.5013, 0.0348, 0.6496], ["Al", 0.9252, 0.4928, 0.8814], ["Al", 0.911, 0.0377, 0.8767], ["Al", 0.511, 0.6284, 0.7382], ["Al", 0.8823, 0.8424, 0.6706], ["Al", 0.6169, 0.9789, 0.7377], ["Al", 0.338, 0.3418, 0.9404], ["Al", 0.8175, 0.6712, 0.7214], ["O", 0.9198, 0.7765, 0.9147], ["Al", 0.6805, 0.1582, 0.6742], ["O", 0.0881, 0.222, 0.6991], ["Al", 0.427, 0.2311, 0.7176], ["O", 0.3087, 0.8594, 0.6959], ["O", 0.004, 0.0546, 0.7566], ["O", 0.9849, 0.6686, 0.8667], ["Sc", 0.8846, 0.2521, 0.8493], ["O", 0.7888, 0.3729, 0.8565], ["Al", 0.6247, 0.8107, 0.7931], ["O", 0.5945, 0.4184, 0.8036], ["O", 0.6712, 0.8196, 0.9615], ["Al", 0.943, 0.0957, 0.7223], ["O", 0.3767, 0.0461, 0.9159], ["Al", 0.3252, 0.9926, 0.6655], ["O", 0.0448, 0.9307, 0.8079], ["O", 0.1623, 0.3011, 0.9617], ["O", 0.4719, 0.3286, 0.9158], ["Al", 0.8985, 0.1491, 0.7793], ["O", 0.4721, 0.5009, 0.9629], ["O", 0.8014, 0.1046, 0.745], ["Al", 0.7814, 0.3678, 0.7211], ["O", 0.4072, 0.2242, 0.7561], ["O", 0.3596, 0.1993, 0.9638], ["Al", 0.0475, 0.1299, 0.9395], ["O", 0.2275, 0.8212, 0.8256], ["O", 0.1769, 0.3283, 0.6482], ["O", 0.27, 0.6843, 0.8638], ["O", 0.4046, 0.3512, 0.6949], ["O", 0.1207, 0.5753, 0.6937], ["O", 0.6046, 0.8127, 0.7535], ["Al", 0.3017, 0.1283, 0.8926], ["Al", 0.2169, 0.4326, 0.7814], ["O", 0.0458, 0.1771, 0.8534], ["Al", 0.2914, 0.6983, 0.8232], ["O", 0.8285, 0.5295, 0.6999], ["O", 0.7981, 0.9813, 0.8031], ["O", 0.8443, 0.6727, 0.9642], ["Al", 0.8521, 0.7156, 0.8784], ["Al", 0.7285, 0.466, 0.833], ["O", 0.3235, 0.4696, 0.8586], ["O", 0.4901, 0.8488, 0.9191], ["O", 0.349, 0.1066, 0.8053], ["O", 0.8691, 0.8707, 0.8591], ["Al", 0.2107, 0.9719, 0.8278], ["Sc", 0.687, 0.0359, 0.9175], ["O", 0.6288, 0.6743, 0.914], ["O", 0.349, 0.687, 0.9623], ["Al", 0.7541, 0.5789, 0.7789], ["O", 0.3649, 0.5112, 0.7587], ["Al", 0.9503, 0.4384, 0.7871], ["O", 0.6623, 0.3353, 0.9649], ["Al", 0.1787, 0.7848, 0.8719], ["Al", 0.8661, 0.875, 0.8197], ["O", 0.8416, 0.2775, 0.698], ["Al", 0.0098, 0.6843, 0.9369], ["Al", 0.4148, 0.2958, 0.7931], ["O", 0.1639, 0.8218, 0.9625], ["O", 0.6936, 0.8403, 0.6492], ["Al", 0.7811, 0.7635, 0.9391], ["O", 0.0417, 0.3273, 0.767], ["O", 0.6951, 0.563, 0.8623], ["O", 0.8251, 0.1761, 0.6483], ["O", 0.8354, 0.4336, 0.7566], ["O", 0.4849, 0.0149, 0.9626], ["O", 0.1952, 0.9266, 0.7537], ["O", 0.9825, 0.5033, 0.964], ["Al", 0.2346, 0.2351, 0.6751], ["O", 0.8373, 0.1946, 0.9612], ["O", 0.1751, 0.8386, 0.6473], ["Al", 0.3394, 0.8743, 0.9346], ["O", 0.4661, 0.7568, 0.8113], ["O", 0.5163, 0.5067, 0.6459], ["O", 0.1759, 0.7492, 0.9121], ["O", 0.0073, 0.7936, 0.6981], ["O", 0.6212, 0.9871, 0.6974], ["O", 0.8454, 0.9429, 0.6995], ["Al", 0.4797, 0.6827, 0.9354], ["Al", 0.3104, 0.6949, 0.6869], ["O", 0.766, 0.0736, 0.8726], ["O", 0.8633, 0.2624, 0.806], ["Sc", 0.4982, 0.4808, 0.8854], ["O", 0.0057, 0.9903, 0.648], ["O", 0.3577, 0.2508, 0.8616], ["O", 0.8951, 0.0398, 0.9158], ["O", 0.6656, 0.328, 0.6493], ["O", 0.7141, 0.6912, 0.6918], ["O", 0.8693, 0.5473, 0.8059], ["Sc", 0.026, 0.3582, 0.6759], ["Al", 0.6472, 0.8328, 0.6877], ["O", 0.8675, 0.6806, 0.6483], ["Al", 0.5114, 0.1982, 0.9384], ["Al", 0.9938, 0.6313, 0.6743], ["Al", 0.2346, 0.2936, 0.8448], ["O", 0.5975, 0.2578, 0.7066], ["O", 0.9889, 0.5014, 0.6468], ["Sc", 0.615, 0.4635, 0.6759], ["Al", 0.184, 0.8923, 0.715], ["Al", 0.8186, 0.3546, 0.944], ["O", 0.6779, 0.2148, 0.9199], ["Al", 0.2358, 0.5268, 0.8835], ["O", 0.2005, 0.9679, 0.8677], ["O", 0.0414, 0.42, 0.8794], ["O", 0.4963, 0.0094, 0.7567], ["O", 0.2678, 0.3209, 0.8051], ["O", 0.2769, 0.0725, 0.6995]]}, "structure_after_r2scan": {"lattice_angstrom": [[9.228, 5.328, 0.0], [-9.228, 5.328, 0.0], [0.0, 0.0, 44.832]], "sites_fractional": [["Si", 0.9989, 0.4995, 0.6105], ["Si", 0.1678, 0.8325, 0.6105], ["Si", 0.0023, 0.9983, 0.6118], ["Si", 0.1718, 0.3336, 0.6113], ["Si", 0.3352, 0.668, 0.6133], ["Si", 0.3322, 0.1663, 0.6107], ["Si", 0.5041, 0.5017, 0.6106], ["Si", 0.6723, 0.8338, 0.6129], ["Si", 0.5036, 0.0056, 0.6119], ["Si", 0.667, 0.3325, 0.6122], ["Si", 0.8404, 0.6677, 0.611], ["Si", 0.8333, 0.1662, 0.6118], ["C", 0.1679, 0.6658, 0.5976], ["C", 0.3355, 0.0006, 0.5974], ["C", 0.167, 0.1661, 0.5972], ["C", 0.336, 0.5023, 0.5979], ["C", 0.5037, 0.8361, 0.5996], ["C", 0.5004, 0.3319, 0.5974], ["C", 0.6722, 0.6689, 0.5976], ["C", 0.8359, 0.0008, 0.5981], ["C", 0.6686, 0.1679, 0.5974], ["C", 0.8327, 0.4988, 0.5972], ["C", 0.003, 0.8339, 0.5966], ["C", 0.0026, 0.3331, 0.5983], ["Si", 0.1669, 0.6663, 0.5554], ["Si", 0.3339, 0.0001, 0.5551], ["Si", 0.1664, 0.1664, 0.5551], ["Si", 0.3335, 0.5005, 0.5555], ["Si", 0.5009, 0.834, 0.5561], ["Si", 0.5, 0.3328, 0.5553], ["Si", 0.6681, 0.6675, 0.5554], ["Si", 0.8336, 1.0, 0.5556], ["Si", 0.6667, 0.1667, 0.5553], ["Si", 0.8326, 0.4997, 0.5551], ["Si", 0.0002, 0.8333, 0.5549], ["Si", 0.0005, 0.3331, 0.5555], ["C", 0.1667, 0.5, 0.5412], ["C", 0.3333, 0.8333, 0.5412], ["C", 0.1667, 1.0, 0.5412], ["C", 0.3333, 0.3333, 0.5412], ["C", 0.5, 0.6667, 0.5412], ["C", 0.5, 0.1667, 0.5412], ["C", 0.6667, 0.5, 0.5412], ["C", 0.8333, 0.8333, 0.5412], ["C", 0.6667, 1.0, 0.5412], ["C", 0.8333, 0.3333, 0.5412], ["C", 0.0, 0.6667, 0.5412], ["C", 0.0, 0.1667, 0.5412], ["Si", 0.1667, 0.5, 0.4989], ["Si", 0.3333, 0.8333, 0.4989], ["Si", 0.1667, 1.0, 0.4989], ["Si", 0.3333, 0.3333, 0.4989], ["Si", 0.5, 0.6667, 0.4989], ["Si", 0.5, 0.1667, 0.4989], ["Si", 0.6667, 0.5, 0.4989], ["Si", 0.8333, 0.8333, 0.4989], ["Si", 0.6667, 1.0, 0.4989], ["Si", 0.8333, 0.3333, 0.4989], ["Si", 0.0, 0.6667, 0.4989], ["Si", 0.0, 0.1667, 0.4989], ["C", 0.1667, 0.6667, 0.4849], ["C", 0.3333, 0.0, 0.4849], ["C", 0.1667, 0.1667, 0.4849], ["C", 0.3333, 0.5, 0.4849], ["C", 0.5, 0.8333, 0.4849], ["C", 0.5, 0.3333, 0.4849], ["C", 0.6667, 0.6667, 0.4849], ["C", 0.8333, 0.0, 0.4849], ["C", 0.6667, 0.1667, 0.4849], ["C", 0.8333, 0.5, 0.4849], ["C", 0.0, 0.8333, 0.4849], ["C", 0.0, 0.3333, 0.4849], ["Si", 0.1667, 0.6667, 0.4428], ["Si", 0.3333, 0.0, 0.4428], ["Si", 0.1667, 0.1667, 0.4428], ["Si", 0.3333, 0.5, 0.4428], ["Si", 0.5, 0.8333, 0.4428], ["Si", 0.5, 0.3333, 0.4428], ["Si", 0.6667, 0.6667, 0.4428], ["Si", 0.8333, 0.0, 0.4428], ["Si", 0.6667, 0.1667, 0.4428], ["Si", 0.8333, 0.5, 0.4428], ["Si", 0.0, 0.8333, 0.4428], ["Si", 0.0, 0.3333, 0.4428], ["C", 1.0, 0.5, 0.4289], ["C", 0.1667, 0.8333, 0.4289], ["C", 0.0, 0.0, 0.4289], ["C", 0.1667, 0.3333, 0.4289], ["C", 0.3333, 0.6667, 0.4289], ["C", 0.3333, 0.1667, 0.4289], ["C", 0.5, 0.5, 0.4289], ["C", 0.6667, 0.8333, 0.4289], ["C", 0.5, 1.0, 0.4289], ["C", 0.6667, 0.3333, 0.4289], ["C", 0.8333, 0.6667, 0.4289], ["C", 0.8333, 0.1667, 0.4289], ["Si", 1.0, 0.5, 0.3866], ["Si", 0.1667, 0.8333, 0.3866], ["Si", 0.0, 0.0, 0.3866], ["Si", 0.1667, 0.3333, 0.3866], ["Si", 0.3333, 0.6667, 0.3866], ["Si", 0.3333, 0.1667, 0.3866], ["Si", 0.5, 0.5, 0.3866], ["Si", 0.6667, 0.8333, 0.3866], ["Si", 0.5, 1.0, 0.3866], ["Si", 0.6667, 0.3333, 0.3866], ["Si", 0.8333, 0.6667, 0.3866], ["Si", 0.8333, 0.1667, 0.3866], ["C", 0.1667, 0.6667, 0.3725], ["C", 0.3333, 0.0, 0.3725], ["C", 0.1667, 0.1667, 0.3725], ["C", 0.3333, 0.5, 0.3725], ["C", 0.5, 0.8333, 0.3725], ["C", 0.5, 0.3333, 0.3725], ["C", 0.6667, 0.6667, 0.3725], ["C", 0.8333, 0.0, 0.3725], ["C", 0.6667, 0.1667, 0.3725], ["C", 0.8333, 0.5, 0.3725], ["C", 0.0, 0.8333, 0.3725], ["C", 0.0, 0.3333, 0.3725], ["H", 0.1667, 0.6667, 0.3487], ["H", 0.3333, 0.0, 0.3487], ["H", 0.1667, 0.1667, 0.3487], ["H", 0.3333, 0.5, 0.3487], ["H", 0.5, 0.8333, 0.3487], ["H", 0.5, 0.3333, 0.3487], ["H", 0.6667, 0.6667, 0.3487], ["H", 0.8333, 0.0, 0.3487], ["H", 0.6667, 0.1667, 0.3487], ["H", 0.8333, 0.5, 0.3487], ["H", 0.0, 0.8333, 0.3487], ["H", 0.0, 0.3333, 0.3487], ["Si", 0.9972, 0.5004, 0.0003], ["Si", 0.1634, 0.8305, 0.9993], ["Si", 0.9972, 0.9944, 0.0012], ["Si", 0.1619, 0.3265, 0.9989], ["Si", 0.3315, 0.6675, 0.9991], ["Si", 0.3345, 0.1692, 0.9998], ["Si", 0.4933, 0.4993, 0.9992], ["Si", 0.6657, 0.8323, 0.9992], ["Si", 0.4958, 0.0004, 0.999], ["Si", 0.6619, 0.3333, 0.0014], ["Si", 0.8313, 0.6646, 0.0006], ["Si", 0.831, 0.1689, 0.9983], ["C", 0.1652, 0.6658, 0.0137], ["C", 0.3298, 0.9994, 0.0132], ["C", 0.165, 0.1638, 0.0138], ["C", 0.3268, 0.4974, 0.0131], ["C", 0.4998, 0.8344, 0.013], ["C", 0.4977, 0.3356, 0.0144], ["C", 0.6632, 0.665, 0.0132], ["C", 0.8312, 0.0009, 0.0129], ["C", 0.664, 0.1656, 0.0135], ["C", 0.8304, 0.4986, 0.0146], ["C", 0.9982, 0.83, 0.0146], ["C", 0.9986, 0.3324, 0.0128], ["Si", 0.1665, 0.6664, 0.0559], ["Si", 0.3324, 0.9998, 0.0557], ["Si", 0.1668, 0.1663, 0.056], ["Si", 0.3315, 0.4992, 0.0557], ["Si", 0.5003, 0.8338, 0.0556], ["Si", 0.4997, 0.3341, 0.0563], ["Si", 0.6657, 0.666, 0.0558], ["Si", 0.8323, 0.0004, 0.0557], ["Si", 0.6662, 0.1659, 0.0558], ["Si", 0.8327, 0.4999, 0.0564], ["Si", 0.0002, 0.8326, 0.0563], ["Si", 0.0001, 0.3331, 0.0556], ["C", 0.1667, 0.5, 0.0701], ["C", 0.3333, 0.8333, 0.0701], ["C", 0.1667, 1.0, 0.0701], ["C", 0.3333, 0.3333, 0.0701], ["C", 0.5, 0.6667, 0.0701], ["C", 0.5, 0.1667, 0.0701], ["C", 0.6667, 0.5, 0.0701], ["C", 0.8333, 0.8333, 0.0701], ["C", 0.6667, 1.0, 0.0701], ["C", 0.8333, 0.3333, 0.0701], ["C", 0.0, 0.6667, 0.0701], ["C", 0.0, 0.1667, 0.0701], ["Si", 0.1667, 0.5, 0.1123], ["Si", 0.3333, 0.8333, 0.1123], ["Si", 0.1667, 1.0, 0.1123], ["Si", 0.3333, 0.3333, 0.1123], ["Si", 0.5, 0.6667, 0.1123], ["Si", 0.5, 0.1667, 0.1123], ["Si", 0.6667, 0.5, 0.1123], ["Si", 0.8333, 0.8333, 0.1123], ["Si", 0.6667, 1.0, 0.1123], ["Si", 0.8333, 0.3333, 0.1123], ["Si", 0.0, 0.6667, 0.1123], ["Si", 0.0, 0.1667, 0.1123], ["C", 0.1667, 0.6667, 0.1264], ["C", 0.3333, 0.0, 0.1264], ["C", 0.1667, 0.1667, 0.1264], ["C", 0.3333, 0.5, 0.1264], ["C", 0.5, 0.8333, 0.1264], ["C", 0.5, 0.3333, 0.1264], ["C", 0.6667, 0.6667, 0.1264], ["C", 0.8333, 0.0, 0.1264], ["C", 0.6667, 0.1667, 0.1264], ["C", 0.8333, 0.5, 0.1264], ["C", 0.0, 0.8333, 0.1264], ["C", 0.0, 0.3333, 0.1264], ["Si", 0.1667, 0.6667, 0.1685], ["Si", 0.3333, 0.0, 0.1685], ["Si", 0.1667, 0.1667, 0.1685], ["Si", 0.3333, 0.5, 0.1685], ["Si", 0.5, 0.8333, 0.1685], ["Si", 0.5, 0.3333, 0.1685], ["Si", 0.6667, 0.6667, 0.1685], ["Si", 0.8333, 0.0, 0.1685], ["Si", 0.6667, 0.1667, 0.1685], ["Si", 0.8333, 0.5, 0.1685], ["Si", 0.0, 0.8333, 0.1685], ["Si", 0.0, 0.3333, 0.1685], ["C", 1.0, 0.5, 0.1824], ["C", 0.1667, 0.8333, 0.1824], ["C", 0.0, 0.0, 0.1824], ["C", 0.1667, 0.3333, 0.1824], ["C", 0.3333, 0.6667, 0.1824], ["C", 0.3333, 0.1667, 0.1824], ["C", 0.5, 0.5, 0.1824], ["C", 0.6667, 0.8333, 0.1824], ["C", 0.5, 1.0, 0.1824], ["C", 0.6667, 0.3333, 0.1824], ["C", 0.8333, 0.6667, 0.1824], ["C", 0.8333, 0.1667, 0.1824], ["Si", 1.0, 0.5, 0.2246], ["Si", 0.1667, 0.8333, 0.2246], ["Si", 0.0, 0.0, 0.2246], ["Si", 0.1667, 0.3333, 0.2246], ["Si", 0.3333, 0.6667, 0.2246], ["Si", 0.3333, 0.1667, 0.2246], ["Si", 0.5, 0.5, 0.2246], ["Si", 0.6667, 0.8333, 0.2246], ["Si", 0.5, 1.0, 0.2246], ["Si", 0.6667, 0.3333, 0.2246], ["Si", 0.8333, 0.6667, 0.2246], ["Si", 0.8333, 0.1667, 0.2246], ["C", 0.1667, 0.6667, 0.2387], ["C", 0.3333, 0.0, 0.2387], ["C", 0.1667, 0.1667, 0.2387], ["C", 0.3333, 0.5, 0.2387], ["C", 0.5, 0.8333, 0.2387], ["C", 0.5, 0.3333, 0.2387], ["C", 0.6667, 0.6667, 0.2387], ["C", 0.8333, 0.0, 0.2387], ["C", 0.6667, 0.1667, 0.2387], ["C", 0.8333, 0.5, 0.2387], ["C", 0.0, 0.8333, 0.2387], ["C", 0.0, 0.3333, 0.2387], ["H", 0.1667, 0.6667, 0.2626], ["H", 0.3333, 0.0, 0.2626], ["H", 0.1667, 0.1667, 0.2626], ["H", 0.3333, 0.5, 0.2626], ["H", 0.5, 0.8333, 0.2626], ["H", 0.5, 0.3333, 0.2626], ["H", 0.6667, 0.6667, 0.2626], ["H", 0.8333, 0.0, 0.2626], ["H", 0.6667, 0.1667, 0.2626], ["H", 0.8333, 0.5, 0.2626], ["H", 0.0, 0.8333, 0.2626], ["H", 0.0, 0.3333, 0.2626], ["O", 0.6468, 0.5602, 0.7444], ["O", 0.9062, 0.7293, 0.7569], ["O", 0.4656, 0.6866, 0.704], ["O", 0.3367, 0.6732, 0.6492], ["Al", 0.036, 0.9047, 0.7695], ["O", 0.8721, 0.488, 0.9176], ["O", 0.1557, 0.536, 0.8022], ["O", 0.7296, 0.708, 0.8019], ["Al", 0.372, 0.037, 0.7692], ["O", 0.3141, 0.1485, 0.6479], ["O", 0.3398, 0.5052, 0.9161], ["O", 0.185, 0.1709, 0.9149], ["O", 0.9888, 0.9806, 0.9649], ["O", 0.5018, 0.0319, 0.6498], ["Al", 0.9149, 0.4644, 0.882], ["Al", 0.8962, 0.0135, 0.8777], ["Al", 0.5097, 0.6196, 0.7385], ["Al", 0.8825, 0.8364, 0.6705], ["Al", 0.6189, 0.9698, 0.7379], ["Al", 0.3345, 0.3368, 0.9399], ["Al", 0.8168, 0.6645, 0.7219], ["O", 0.9197, 0.7613, 0.9143], ["Al", 0.6795, 0.1484, 0.6746], ["O", 0.0864, 0.2134, 0.6992], ["Al", 0.4241, 0.2241, 0.7177], ["O", 0.3083, 0.8526, 0.6958], ["O", 0.0058, 0.0441, 0.7574], ["O", 0.9815, 0.6371, 0.8661], ["Sc", 0.8653, 0.2229, 0.8491], ["O", 0.7776, 0.3497, 0.8566], ["Al", 0.6247, 0.7994, 0.7937], ["O", 0.5891, 0.4047, 0.8049], ["O", 0.669, 0.8208, 0.9618], ["Al", 0.945, 0.0852, 0.723], ["O", 0.3636, 0.0311, 0.9164], ["Al", 0.3252, 0.9883, 0.6656], ["O", 0.049, 0.9205, 0.8095], ["O", 0.1575, 0.2938, 0.9613], ["O", 0.4692, 0.3251, 0.9149], ["Al", 0.8997, 0.1386, 0.7797], ["O", 0.4686, 0.4984, 0.9628], ["O", 0.8035, 0.0939, 0.7452], ["Al", 0.7775, 0.3594, 0.7214], ["O", 0.4059, 0.2146, 0.7562], ["O", 0.3565, 0.1956, 0.9633], ["Al", 0.0398, 0.1209, 0.9398], ["O", 0.245, 0.8255, 0.832], ["O", 0.1749, 0.3239, 0.6484], ["O", 0.2596, 0.6472, 0.8638], ["O", 0.4016, 0.3445, 0.6952], ["O", 0.1192, 0.5681, 0.6939], ["O", 0.6043, 0.8033, 0.754], ["Al", 0.2616, 0.0813, 0.8933], ["Al", 0.2165, 0.4251, 0.7821], ["O", 0.0256, 0.1529, 0.8532], ["Al", 0.2922, 0.6906, 0.8243], ["O", 0.8268, 0.5217, 0.7004], ["O", 0.798, 0.9712, 0.8037], ["O", 0.8416, 0.6725, 0.964], ["Al", 0.8668, 0.7049, 0.8776], ["Al", 0.7253, 0.4521, 0.8337], ["O", 0.3173, 0.4226, 0.8633], ["O", 0.4809, 0.8355, 0.9192], ["O", 0.3489, 0.0916, 0.8046], ["O", 0.8625, 0.8523, 0.8594], ["Al", 0.2207, 0.9789, 0.8335], ["Sc", 0.6733, 0.0176, 0.9196], ["O", 0.629, 0.6756, 0.9155], ["O", 0.344, 0.6841, 0.9628], ["Al", 0.7539, 0.5691, 0.7794], ["O", 0.3639, 0.5037, 0.7592], ["Al", 0.9472, 0.4266, 0.7875], ["O", 0.6572, 0.3272, 0.9646], ["Al", 0.1735, 0.7556, 0.8725], ["Al", 0.8686, 0.8655, 0.8201], ["O", 0.8386, 0.2699, 0.6983], ["Al", 0.0028, 0.6668, 0.9374], ["Al", 0.4101, 0.2801, 0.7937], ["O", 0.1604, 0.8148, 0.9625], ["O", 0.6936, 0.8344, 0.6493], ["Al", 0.794, 0.7791, 0.9386], ["O", 0.0412, 0.3187, 0.7679], ["O", 0.6995, 0.5529, 0.8635], ["O", 0.8238, 0.1721, 0.6483], ["O", 0.8328, 0.4237, 0.7569], ["O", 0.4819, 0.0069, 0.9624], ["O", 0.1956, 0.9155, 0.7537], ["O", 0.9776, 0.4994, 0.9639], ["Al", 0.2332, 0.2304, 0.675], ["O", 0.836, 0.1882, 0.9611], ["O", 0.1762, 0.8375, 0.6472], ["Al", 0.3291, 0.8559, 0.9359], ["O", 0.4655, 0.7441, 0.8121], ["O", 0.5143, 0.5017, 0.6462], ["O", 0.1702, 0.7244, 0.9131], ["O", 0.0061, 0.7851, 0.6982], ["O", 0.6224, 0.9783, 0.6976], ["O", 0.846, 0.9343, 0.6999], ["Al", 0.476, 0.6742, 0.9373], ["Al", 0.3092, 0.6884, 0.6869], ["O", 0.7526, 0.0502, 0.8748], ["O", 0.859, 0.249, 0.8059], ["Sc", 0.5156, 0.495, 0.8891], ["O", 0.004, 0.9858, 0.6481], ["O", 0.2959, 0.1582, 0.8555], ["O", 0.8821, 0.0063, 0.9172], ["O", 0.6644, 0.3273, 0.649], ["O", 0.7123, 0.6833, 0.6922], ["O", 0.8652, 0.5329, 0.8064], ["Sc", 0.0224, 0.3501, 0.6759], ["Al", 0.6466, 0.8234, 0.6877], ["O", 0.8666, 0.6761, 0.6483], ["Al", 0.5022, 0.1876, 0.9377], ["Al", 0.9896, 0.6221, 0.6748], ["Al", 0.2157, 0.2596, 0.8445], ["O", 0.5944, 0.2498, 0.7065], ["O", 0.987, 0.4958, 0.6471], ["Sc", 0.6129, 0.4568, 0.6758], ["Al", 0.183, 0.8839, 0.715], ["Al", 0.8106, 0.3411, 0.9441], ["O", 0.6681, 0.1998, 0.92], ["Al", 0.2256, 0.4931, 0.8843], ["O", 0.1561, 0.9165, 0.8728], ["O", 0.0294, 0.3889, 0.8808], ["O", 0.4977, 0.0007, 0.7563], ["O", 0.2629, 0.3083, 0.8057], ["O", 0.2753, 0.0646, 0.6997]]}, "definitions": "The barrier for holes is the channel's valence edge less the insulator's, and that for electrons is the insulator's conduction edge less the channel's. By our own rule, the glass's valence edge passes over one filled level for every 20 anions, which in oxides usually puts it 0.2 to 0.7 eV under the highest, and with nitrogen can put it further. Its conduction edge passes over up to as many empty levels that are spread over fewer than ten atoms.", "run_times": ["r²SCAN and HSE06 on the channel's crystal (8 atoms): 8 s on 16 vCPUs (Intel Xeon).", "melt, quench and vibrations of the glass with PET-MAD, 6 runs (125 atoms): 1,288 to 2,532 s each on 4 vCPUs (AMD EPYC, Intel Xeon).", "r²SCAN relaxation of the glass in the DFT code, 6 runs (125 atoms): 91 to 264 s each on 16 vCPUs (AMD EPYC).", "levels of the glass in the DFT code, once with HSE06 and twice with dielectric-dependent PBE0, 6 runs (125 atoms): 146 to 462 s each on 16 vCPUs (AMD EPYC, Intel Xeon).", "melt and quench of the insulator on the channel with PET-MAD, 10 runs (295 atoms): 708 to 4,097 s each on 16 vCPUs (AMD EPYC, Intel Xeon).", "r²SCAN relaxation of the stack in the DFT code, 10 runs (391 atoms): 145 to 469 s each on 16 vCPUs (AMD EPYC, Intel Xeon)."]}